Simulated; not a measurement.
{"formula": "Sn4AsSe6", "space_group": "Cc", "property": "plasma frequency and Fermi velocity", "method": {"name": "r²SCAN+rVV10", "program": "The DFT code and BoltzTraP2 26.3.1", "known_error": "In our tests on 28 metals, its plasma frequencies missed the measured ones by 13% in the median and were mostly too high, most of all in the magnets Fe and FeSn, at 1.7 and 2.6 times the measured."}, "notes": ["BoltzTraP2 interpolated the bands from 1968 irreducible k-points. The sums over the Fermi surface are at 300 K, without spin–orbit coupling. The plasma frequency is Drude's, unscreened. All electrons are taken to have one mean free path λ, which isn't calculated. Correlations that make electrons heavier are left out."], "values": {"plasma_frequency_eV": 0.99, "rms_fermi_velocity_1e5_m_per_s": 1.73, "resistivity_times_mean_free_path_1e-16_ohm_m2": 92.8, "lowest_plasma_frequency_eV": 0.63, "highest_plasma_frequency_eV": 1.27, "resistivity_times_mean_free_path_along_best_axis_1e-16_ohm_m2": 62.7, "resistivity_times_mean_free_path_along_worst_axis_1e-16_ohm_m2": 190}, "structure": {"cell": {"a": 16.927, "b": 6.718, "c": 13.67, "beta": 126.85}, "sites": [["Sn", "4a", 0, 0.1215, 0], ["Sn", "4a", 0.0481, 0.3327, 0.3282], ["Sn", "4a", 0.1957, 0.1735, 0.7788], ["Sn", "4a", 0.36, 0.2524, 0.1852], ["As", "4a", 0.2679, 0.2336, 0.5324], ["Se", "4a", 0.0511, 0.2699, 0.5395], ["Se", "4a", 0.0673, 0.2433, 0.8527], ["Se", "4a", 0.1607, 0.2166, 0.2215], ["Se", "4a", 0.337, 0.4813, 1.0058], ["Se", "4a", 0.3475, 0.2573, 0.7484], ["Se", "4a", 0.378, -0.0017, 0.037]], "relaxed_in": "r²SCAN+rVV10", "starting_structure": "a calculated one from the Alexandria database"}, "ground_state": {"method": "r²SCAN+rVV10", "program": "dft", "energy_above_hull_meV_per_atom": 151, "magnetic_order": "none"}, "notes_on_the_results": {"notes": ["The plasma frequency is 1.27 eV at 13° from a, 0.96 at 13° from the normal to the ab plane and 0.63 along b, with a root mean square of 0.99. On their own k-mesh, these sums have 0.36 states per eV and atom at the Fermi level.", "The resistivity times λ is 62.7 × 10⁻¹⁶ Ω m² at 9° from a, 90.0 at 9° from the normal to the ab plane and 190 along b, with a harmonic mean of 92.8.", "The remaining notes are on the crystal's structure and ground state.", "The ground state's Fermi level lies about 0.3 eV below a gap of about 0.6 eV, with 2 holes between them for every 22 atoms."]}, "run_times": {"this_property": ["r²SCAN+rVV10 single point with band energies, 10 runs (22 atoms, 72 k-points): from 63 s (bands at 50 k-points) to 9.1 min (bands at 984 k-points) on 16 vCPUs (Intel Xeon), summing to 51 min.", "BoltzTraP2, band interpolation and Boltzmann transport, 5 runs (22 atoms, 4 bands): from 3 s (50 irreducible k-points) to 19 s (1,968 irreducible k-points) on 4 vCPUs (AMD EPYC), summing to 31 s.", "Together these used 14 vCPU-hours."]}}